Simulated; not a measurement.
{"defect": "Ga in place of Si", "place": "0.8 Å into the amorphous Si₃N₄ from interface 2, the N face, (000-1), of GaN under Si₃N₄", "stack": "Si₃N₄ on the polar faces of GaN", "series": ["Ga on the Si site of amorphous Si₃N₄ in a stack of Si₃N₄ on the polar faces of GaN, by its depth at interface 2, the N face, (000-1), of GaN under Si₃N₄"], "model": "The clean cell has 292 atoms and is 11.5 × 11.5 Å in the plane. It repeats 12 Å of GaN and 11 Å of amorphous Si₃N₄, with no vacuum. In the plane the GaN has r²SCAN's lattice constant (a = 3.184 Å). The film is one small network of about 3.0 g/cm³, which stands in for the glass. 10% of its atoms are H, which its band edges and permittivity leave out. Interface 1 has 13 Ga–N bonds to the film. Interface 2 has seven N–Si bonds to the film, with three threefold N atoms left unbonded to it. Both faces' bonding was chosen by counting electrons, to fill every bond and to offset the crystal's polarisation. In r²SCAN the highest filled level, which lies mostly on N in the film, is 0.4 eV over the channel's valence edge. The cell has one twofold N atom, five fourfold N atoms and one fivefold Si atom. The cell is one of 48 networks that were annealed by switching bonds under a model of springs, with 21 H atoms on chosen sorts of site. The learned potential PET-MAD relaxed the lowest, and r²SCAN chose among eight for a low energy, a clean gap, a small field in the channel and a usual density. The cell was aged until 47 anneals and pushes with PET-MAD proposed nothing that r²SCAN put 0.01 eV lower. r²SCAN then relaxed its atoms and its period. A real interface has many local structures, and this is only one.", "method": "Plane-wave PAW DFT in our DFT code, with waves that fade out about a cutoff of 510 eV and end at 561, the one k-point (¼, ¼, ¼) and 0.01 eV of Gaussian smearing. The meta-GGA r²SCAN and the screened hybrid HSE06 each relaxed all the atoms, at a fixed lattice. The learned potential PET-MAD, which knows no charge, relaxed 50 starts near this site and proposed 9 forms. Rough neutral single points, and then the relaxed states' orbitals, suggested which charges could be stable with the Fermi level between about 0.0 and 4.8 eV on HSE06's scale below. No charge past ±4 was tried, nor past ±2 in a cell that differs from the clean one only by an O atom or an added H. r²SCAN relaxed the likeliest forms, and some that were built by rule, with the charge +1, 0 or −1. In each charge that it held, it also relaxed any new form among the lowest two that another learned potential found from those forms and 32 or more distortions. That search had two rounds, whose starts and forms are counted together, repeats included. The second had more and other distortions, and handed up to twice as many forms to r²SCAN. HSE06 relaxed the lowest of them and further starts, with the charge +1, 0 or −1. Each charge's lowest state was then solved again, in every functional, with a free spin and a search for lower electronic states. A charge counts only if it stays at the defect. Its periodic images are removed by this study's own solution of Komsa and Pasquarello's model, with a Gaussian charge and a fitted dipole between layers of calculated permittivity, lined up at the far atoms. As a check, HSE06 relaxed each state again in a cell of twice the area, without that search. A layer's band edges are calculated apart, in the same functional on a k-mesh, and lined up by the potential at its inner atoms. They are the bulk material's, and lack a thin layer's confinement, though a monolayer's are those of the lone sheet. A crystal's have r²SCAN's shift from spin–orbit coupling, which nothing else has, and a glass's lie in the tails of its bands. No energy has vibrations or temperature.", "known_errors": "Against 10 measured levels of dangling bonds at Si and SiC under SiO₂, HSE06 was 0.58 eV off on average (28% of the gap). That failed our check, as it did no better between like cases than predicting no change. On Si its +1/0 levels were on average 0.31 eV too low (28%), and its 0/−1 levels 0.13 eV too high (12%). On SiC those of a C adatom over a second-layer C, which may not be the measured centre, were 2.01 eV too high (62%). On the hollow site, which was tried afterwards, its +1/0 level was 0.43 eV too low (13%), and its 0/−1 level 0.92 eV too high (28%). Against 46 measured levels of main-group defects in bulk crystals, placed in the middle of such stacks' channels, HSE06 gave a value for 43, and was 0.13 eV off on average (7% of the gap). That missed our marks, but beat predicting no change between like cases. Against 24 measured levels of transition metals placed likewise, HSE06 was 0.18 eV off on average (13% of the gap). That passed our check. Against 9 measured levels in insulators, which are less surely assigned, HSE06 gave a value for 7, and was 0.54 eV off on average (8% of the insulator's calculated gap), mostly too low. That missed our marks, but beat predicting no change between like cases. Against 36 measured valence offsets at insulators, HSE06 was 0.73 eV off on average (36% of their size), mostly too low. That missed our marks, but beat predicting no change between like cases. HSE06's isotropic hyperfine couplings were a median of 22% from 9 measured ones. That missed our marks, but beat predicting no change between like cases. This stack's HSE06 barrier for holes from amorphous Si₃N₄ into GaN, at its (0001) face, is 0.10 eV (23%) over the median of 4 laboratories' measurements, which span 1.6 eV. This stack's HSE06 barrier for holes from GaN into amorphous Si₃N₄, at its (000-1) face, is 0.51 eV (11% of the latter layer's calculated gap) under the median of 2 laboratories' measurements. At the nitride's K centre (a dangling bond on Si with three N behind it), HSE06 had the neutral's spin on that Si, as measured, at 6 of 6 sites, and the measured negative U at 2 of 6 sites (with no value at 1). The mean of its two levels was 1.22 eV too low (27% of the gap). This is no independent check. A 4×4 k-mesh moved r²SCAN's formation energies of seven defects by up to 0.03 eV (about 1%) in a stack on Si that is 12 Å wide, and a Si vacancy's by 0.18 eV (about 5%) in one of 11 Å. The search for forms had one round unless the method says two, and it can miss a lower one, above all in a glass. After one round, a harder search put some charge over 0.1 eV lower in r²SCAN in 18 of 70 random defects, by 0.55 eV on average (19% of those formation energies) and up to 1.3. After two, a third round did so in 8 of 50 others, by 0.47 eV on average (23% of those formation energies) and up to 1.0. A state with fewer than two unpaired electrons had our DFT code's light search for lower electronic states, and its standard one lowered none of 180 such states. In 139 defects, VASP's r²SCAN levels on the same structures differed by 0.02 eV on average (0.8% of the first layer's HSE06 gap).", "notes": ["The defect may have further levels in its own layer's wider gap, since a charge whose orbital lies in the bands of GaN can't be kept on it here.", "A level within about 1 eV of an edge of amorphous Si₃N₄ may be that of a carrier which the glass traps by itself, beside the defect.", "In HSE06 the valence band of amorphous Si₃N₄ reaches into the gap of GaN, to 0.31 eV, so a level or a Fermi level under that lies in that band."], "conventions": "Edges, levels and orbitals count from each functional's own valence edge of GaN, where that layer comes nearest to the defect. A formation energy has the Fermi level there, and exchanges atoms with α-Ga and Si. A solid element has its r²SCAN structure, a dense k-mesh, and no spin unless it's Cr, Mn, Fe, Co or Ni. A hybrid's energy for a metal is a doubtful zero, as the program often warned there of an unstable state, and its search lowered Co and Ni by 0.1 to 0.3 eV an atom. Atoms keep their numbers in the clean stack. The near atoms' places count from the defect's centre, with z across the layers. Each is at its periodic image nearest that, so a bond may cross the cell's edge. An IAO charge is an atom's charge in our DFT code's intrinsic atomic orbitals. A distortion includes any shift of whole layers against each other, which so small a cell can exaggerate.", "the_site_in_the_clean_stack_in_HSE06": {"atoms": [{"atom": "Si192", "bonds_angstrom": ["N 1.690", "N 1.724", "N 1.743", "N 1.839"], "bond_angles_degrees": [103.3, 104.3, 104.6, 109.2, 114.6, 121.1], "iao_charge": 1.43}]}, "band_edges_eV": {"HSE06": {"GaN": {"valence": 0.0, "conduction": 3.21}, "amorphous Si₃N₄": {"valence": 0.31, "conduction": 4.75}}, "HISS": {"GaN": {"valence": 0.0, "conduction": 4.06}, "amorphous Si₃N₄": {"valence": 0.24, "conduction": 5.51}}, "TASK": {"GaN": {"valence": 0.0, "conduction": 3.11}, "amorphous Si₃N₄": {"valence": 0.39, "conduction": 4.9}}, "r²SCAN": {"GaN": {"valence": 0.0, "conduction": 2.36}, "amorphous Si₃N₄": {"valence": 0.39, "conduction": 3.95}}, "G₀W₀ from HSE06, in the bulk crystal, on HSE06's scale, with no like correction to the defect's levels": {"known_error": "G₀W₀'s edges aren't shown to be better than the hybrids'. It has no vertex terms or vibrations, its gap of Si is 1.41 eV, or 26% over the 1.12 measured at room temperature, and a start from r²SCAN made seven crystals' gaps 6 to 15% narrower.", "GaN": {"valence": -0.8, "conduction": 3.11}}}, "lowest held charges as the Fermi level rises through the gap of GaN": {"HSE06": ["0", "−1"], "HISS": ["0", "−1"], "TASK": ["0", "−1"], "r²SCAN": ["−1"]}, "charge_transition_levels": [{"charges": "0/−1", "eV": {"HSE06": 0.81, "HISS": 1.2, "TASK": 0.35}, "against GaN": {"in the gap": ["HSE06", "HISS", "TASK"]}, "in_HSE06": {"both_charges_can_be_the_lowest": true, "mass_weighted_distortion_angstrom_root_u": 2.1, "from the edges of GaN, eV": {"over_valence": 0.81, "under_conduction": 2.4}, "from the edges of amorphous Si₃N₄, eV": {"over_valence": 0.5, "under_conduction": 3.94}, "at the fixed atoms of charge 0": {"vertical_level_eV": 1.76, "relaxation_energy_eV": 0.94}, "eV in a cell of twice the area": 0.83}}], "charge_states": [{"charge": "0", "formation_energy_eV": {"HSE06": 3.51, "HISS": 3.52}, "in_HSE06": {"net_spin_moment_mu_B": 1, "atoms": [{"atom": "Ga293", "bonds_angstrom": {"N254": 1.814, "N2": 1.849, "N274": 1.868, "N244": 2.169}, "bond_angles_degrees": [101.9, 104.1, 105.6, 107.1, 118.1, 120.9], "iao_charge": 0.84}, {"atom": "N244", "bonds_angstrom": {"Si221": 1.806, "Si219": 1.836, "Ga293": 2.169}, "bond_angles_degrees": [103.3, 110.3, 141.3], "iao_charge": -0.7, "iao_charge_in_the_clean_stack": -1.06}], "new_bonds_angstrom": {"N2–Ga293": 1.85, "N244–Ga293": 2.17, "N254–Ga293": 1.81, "N274–Ga293": 1.87}, "largest_move_of_a_host_atom_angstrom": {"within 5 Å": 0.25, "beyond": 0.13}, "hirshfeld_spins": {"N244": 0.69}, "hyperfine_couplings_MHz": [{"atom": "N244", "isotope": "N-14", "isotropic": 35.7, "principal_values": [-3.1, -1.6, 111.6]}, {"atom": "Ga293", "isotope": "Ga-69", "isotropic": -38.0, "principal_values": [-42.9, -35.8, -35.3]}, {"atom": "Si221", "isotope": "Si-29", "isotropic": 32.2, "principal_values": [30.8, 32.6, 33.2]}, {"atom": "Si219", "isotope": "Si-29", "isotropic": 30.0, "principal_values": [28.5, 29.9, 31.5]}], "localised_orbitals": [{"eV": 1.58, "spin": "down", "filling": 0.0, "share_on_the_near_atoms": 0.81, "largest_shares": {"N244": 0.64}}], "included_correction_for_periodic_images_eV": 0.0, "near_atoms_angstrom": {"Ga293": [0.0, 0.0, 0.0], "N254": [0.35, 1.57, -0.83], "N2": [0.01, -0.03, 1.85], "N274": [1.37, -1.13, -0.58], "N244": [-2.06, -0.36, -0.57], "Si187": [0.72, -1.73, -2.02], "Ga28": [-1.26, 1.31, 2.27], "Si190": [0.67, 1.33, -2.5], "Ga16": [-0.34, -1.89, 2.24], "Si209": [-0.62, 2.91, -0.47], "Ga18": [1.84, 0.5, 2.34], "Si221": [-2.18, -2.16, -0.58], "Si188": [3.02, -0.98, -0.04], "N251": [-0.96, -2.33, -1.93], "N258": [0.88, -0.3, -3.11], "Si219": [-3.07, 1.14, -0.28], "N9": [-2.07, -2.33, 1.27]}}, "change of HSE06's formation energy in a cell of twice the area, eV": -0.01}, {"charge": "−1", "formation_energy_eV": {"HSE06": 4.32, "HISS": 4.71, "r²SCAN": 3.71}, "in_HSE06": {"net_spin_moment_mu_B": 0, "atoms": [{"atom": "Ga293", "bonds_angstrom": {"N254": 1.839, "N2": 1.883, "N274": 1.91, "N244": 2.046}, "bond_angles_degrees": [100.1, 102.5, 105.7, 111.4, 112.5, 124.2], "iao_charge": 0.82}], "new_bonds_angstrom": {"N2–Ga293": 1.88, "N244–Ga293": 2.05, "N254–Ga293": 1.84, "N274–Ga293": 1.91}, "largest_move_of_a_host_atom_angstrom": {"within 5 Å": 0.27, "beyond": 0.13}, "included_correction_for_periodic_images_eV": 0.11, "near_atoms_angstrom": {"Ga293": [-0.14, -0.03, -0.06], "N254": [0.37, 1.57, -0.81], "N2": [-0.01, -0.02, 1.82], "N274": [1.33, -1.13, -0.57], "N244": [-2.07, -0.34, -0.67], "Si187": [0.71, -1.75, -2.02], "Si190": [0.68, 1.33, -2.47], "Ga28": [-1.28, 1.31, 2.26], "Ga16": [-0.36, -1.88, 2.22], "Ga18": [1.8, 0.5, 2.3], "Si209": [-0.62, 2.89, -0.48], "Si221": [-2.19, -2.06, -0.62], "Si188": [2.98, -0.97, -0.05], "Si219": [-3.03, 1.06, -0.26], "N251": [-0.93, -2.39, -1.96], "N258": [0.89, -0.3, -3.11], "N9": [-2.08, -2.32, 1.28]}}, "change of HSE06's formation energy in a cell of twice the area, eV": 0.01, "higher_forms_without_the_electronic_search": {"r²SCAN": [{"eV_higher": 0.56, "net_spin_moment_mu_B": 0, "new_bonds_angstrom": {"N2–Ga293": 1.98, "N5–Ga293": 2.18, "Si190–N244": 1.86, "N254–Ga293": 1.78, "N274–Ga293": 1.91}, "broken_bonds_angstrom": {"Si190–N288": 3.92}}]}}], "to_add_to_HSE06's_formation_energies_eV": {"with Ga from GaN that is in equilibrium with the element N": 1.12, "with Si from amorphous Si₃N₄ that is in equilibrium with the element N": -2.1}, "charges_tried_and_not_held": {"HSE06": {"+1": "a hole lay in the stack's own filled states, wholly or in part"}, "r²SCAN": {"+1": "a hole lay in the stack's own filled states, wholly or in part", "0": "the charge or a change of bonds went elsewhere in the stack"}}, "agreement_of_the_functionals": {"formation_energies_of_one_sign": "2 of 2"}, "run_times": ["r²SCAN relaxation in our DFT code, 9 runs (292 atoms): 60 to 2,737 s each on 16 vCPUs (AMD EPYC, Intel Xeon).", "search of the defect's forms with the learned potential PET-MAD, 2 runs (292 atoms): 402 to 507 s each on 16 vCPUs (AMD EPYC).", "r²SCAN single point with a search for lower states in our DFT code, 2 runs (292 atoms): 124 to 207 s each on 16 vCPUs (AMD EPYC).", "r²SCAN rough single points on the proposed forms in our DFT code, 3 runs (292 atoms): 130 to 352 s each on 16 vCPUs (Intel Xeon, Intel Xeon Platinum 8259CL).", "relaxations with a learned potential, and not DFT, 2 runs (292 atoms): 7 to 13 s each on one shared H100.", "HSE06 relaxation in our DFT code, 3 runs (292 atoms): 520 to 1,726 s each on 16 vCPUs (AMD EPYC, Intel Xeon).", "HSE06 single point with a search for lower states in our DFT code, 4 runs (292 atoms): 599 to 870 s each on 32 vCPUs (AMD EPYC).", "HSE06 relaxation in our DFT code (292 atoms): 780 s on 32 vCPUs (AMD EPYC).", "HISS single point with a search for lower states in our DFT code, 3 runs (292 atoms): 620 to 1,185 s each on 32 vCPUs (AMD EPYC, Intel Xeon).", "TASK single point with a search for lower states in our DFT code, 3 runs (292 atoms): 135 to 567 s each on 16 vCPUs (AMD EPYC, Intel Xeon 6975P-C).", "HSE06 relaxation in our DFT code, 3 runs (584 atoms): 44 to 96 s each on one H100."]}